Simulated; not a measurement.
{"formula": "CaTaO2N", "space_group": "Pmc2_1", "property": "relaxed structure and ground state", "method": {"name": "r²SCAN+D3", "program": "dft", "in_general": "The crystal is relaxed with density functional theory in a plane-wave PAW code, using r²SCAN+D3, with spin. That is r²SCAN, a meta-GGA functional, with the D3(BJ) correction for dispersion forces. DFT starts from a learned potential's guess (PET-MAD or PET-OMat) where that lies near the starting structure, and from the starting structure too where the guess goes far. A few collinear magnetic orders are tried wherever a moment survives, and the relaxation keeps the starting symmetry unless such an order lowers it. All this is at 0 K, for perfectly ordered crystals, without zero-point energy, spin–orbit coupling or a Hubbard U. D3 adds an attraction between pairs of atoms, whose strength goes by their elements and their numbers of neighbours. It is used with Becke–Johnson damping and without its three-body term. D4 has one, but its pair terms differ too, since they depend on charges and have other fitted numbers. In the binding between layers, chains or molecules, that difference outweighed the triples in about half of 38 crystals that we compared. For some elements the pairs' strength can change abruptly with the number of neighbours, which put steps of up to 75 meV per atom in the energies of their measured crystals as we scaled the cells. Such steps turned up with Cr, Mn, Fe, Co, Ni, Ge, Mo, Tc, Ru, Pd, In, Sn, W, Re, Tl and Pb, though seldom with some of them.", "caveats": ["The real crystal has O and N mixed. This is an ordered model of it."]}, "structure": {"cell": {"a": 7.767, "b": 5.539, "c": 5.646}, "sites": [["Ca", "2a", 0, 0.2352, 0], ["Ca", "2b", 0.5, 0.2572, 0.0844], ["Ta", "4c", 0.2543, 0.2644, 0.5474], ["O", "2a", 0, 0.33, 0.5507], ["O", "2b", 0.5, 0.1516, 0.5043], ["O", "4c", 0.2026, 0.0388, 0.2377], ["N", "4c", 0.2959, 0.4634, 0.8187]], "relaxed_in": "r²SCAN+D3", "starting_structure": "a calculated one from the Materials Project", "before_relaxation": {"space_group": "Pmc2_1", "cell": {"a": 7.858, "b": 5.597, "c": 5.715}, "sites": [["Ca", "2a", 0, 0.2321, 0], ["Ca", "2b", 0.5, 0.2577, 0.0868], ["Ta", "4c", 0.2541, 0.2654, 0.5494], ["O", "2a", 0, 0.332, 0.5555], ["O", "2b", 0.5, 0.1533, 0.5084], ["O", "4c", 0.202, 0.0376, 0.2414], ["N", "4c", 0.296, 0.4643, 0.8212]]}}, "values": {"volume_Å3_per_atom": 12.14, "density_g_per_cm3": 7.3, "formation_energy_eV_per_atom": -2.717, "band_gap_eV": 1.97, "least_direct_gap_eV": 2.01, "magnetic_order": "none"}, "notes_on_the_results": {"notes": ["Relaxed CaTaO₂N: space group Pmc2_1, 20 atoms in the primitive cell, 12.14 Å³ per atom, 7.30 g/cm³", "Neighbours: Ca1 has 6 O at 2.34 to 2.64 Å and 2 N at 2.82 Å [2 more O at 3.14 to 3.15 Å]. Ca2 has 4 O (1 at 2.31, 1 at 2.44 and 2 at 2.75 Å) and 4 N (2 at 2.46 and 2 at 2.58 Å) [2 more O at 3.31 to 3.33 Å]. Ta has 2 N at 1.91 and 2.01 Å and 4 O at 2.01 to 2.19 Å [TaN₂O₄ octahedron, angles 84 to 97°]. O1 and O2 have 2 Ta at 2.01 to 2.02 Å (141 to 159° apart) and 2 Ca at 2.31 to 2.59 Å. O3 has 2 Ta at 2.03 and 2.19 Å and 3 Ca (1 at 2.34, 1 at 2.64 and 1 at 2.75 Å). N has 2 Ta at 1.91 and 2.01 Å (157° apart) and 3 Ca (1 at 2.46, 1 at 2.58 and 1 at 2.82 Å). The shortest Ca–Ta distance is 3.23 Å, Ta–Ta 3.82 Å and Ca–Ca 3.84 Å.", "Formation energy: −2.717 eV per atom, from fcc Ca (space group Fm-3m), bcc Ta (space group Im-3m), O₂ molecules and N₂ molecules.", "Magnetism: no moments survive from a start with parallel spins.", "Band gap (r²SCAN+D3): 1.97 eV, indirect, from the zone-boundary point k = (0.5, 0, 0) to Γ. The least direct gap is 2.01 eV, at Γ. Here k is in the reciprocal axes of the conventional cell."]}, "run_times": {"this_calculation": ["The learned potential PET-MAD, first guess at the structure, which DFT may not use (20 atoms): 10 s on 4 vCPUs (AMD EPYC).", "r²SCAN+D3 single point, 2 runs (20 atoms): 16 s (36 k-points, spin-polarised) and 22 s (150 k-points) on 4 vCPUs (AMD EPYC).", "r²SCAN+D3 relaxation (20 atoms, 36 k-points, 8 steps): 20 s on 4 vCPUs (AMD EPYC).", "r²SCAN+D3 single point with band energies (20 atoms, 36 k-points, bands at 71 k-points): 26 s on 16 vCPUs (AMD EPYC).", "r²SCAN+D3 single point with band energies, 2 runs (20 atoms, 36 k-points): 10 s (bands at 6 k-points) and 16 s (bands at 24 k-points) on 4 vCPUs (AMD EPYC).", "s-dftd3, D3 dispersion energies at several volumes (20 atoms): 1 s on 4 vCPUs (AMD EPYC).", "Together these used 13 vCPU-minutes."]}}